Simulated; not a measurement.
{"material": "A free film of monoclinic (P2₁/c) ZrO2 with (010) faces, 6 layers of cations thick, at its crystal's own lattice, with 2 × (H2O taken up) on each face of the cell", "series": ["A free film of ZrO2 with faces that come from the fluorite cube's {100}, 6 layers of cations thick, at its crystal's own lattice, with 2 × (H2O taken up) on each face of the cell. What changes is the phase and its face.", "A free film of monoclinic (P2₁/c) ZrO2 with (010) faces, 6 layers of cations thick, at its crystal's own lattice, with both faces ended alike. What changes is the ending.", "A free film of a compound in the phase monoclinic (P2₁/c) with (010) faces, 6 layers of cations thick, at its crystal's own lattice, with 2 × (H2O taken up) on each face of the cell. What changes is the compound.", "A free film of monoclinic (P2₁/c) ZrO2 with (010) faces, 6 layers of cations thick, at its crystal's own lattice, with n × (H2O taken up) on each face of the cell. What changes is the number n."], "method": "Plane-wave PAW DFT in VASP 6.6.1, with static nuclei and a 600 eV cutoff, on a neutral periodic film of Zr12O28H8 with 14 Å of vacuum and a dipole correction. It was cut from the crystal's r²SCAN+rVV10 structure (indexed on a cell of 5.130, 5.234 and 5.291 Å at 90.0°, 99.1° and 90.0°), with a face of 5.130 × 5.291 Å at 80.9°. Energies are on a 2×2 k-mesh that is shifted off Γ. Levels are on a 2×2 one with Γ, which can miss a band's edge, and so are HSE06's energies, as differences from r²SCAN+rVV10's. One-shot HSE06 is HSE06's energy and levels on r²SCAN+rVV10's orbitals, without self-consistency. There is no vibrational energy, substrate or electrode. The learned potential PET-MAD, with an electrostatic term of ours, relaxed 543 arrangements of a face on 1 cut of the crystal, with the inside held, and then 44 whole films. It also relaxed 1 start made from the forms that like films take at another thickness or strain, in a smaller cell or in a like compound. This film comes from such a start. With steps from PET-MAD, r²SCAN+rVV10 relaxed 4 structures, and this is the lowest that keeps the phase. The others ended +0.02, +0.03 and +0.06 eV from it. No larger cell was searched, and no other phase unless this film or a like one fell into it. Every atom was free, with no symmetry. The other functionals' values are single points on that structure and on its crystal's. By our own marks, a film keeps its phase if at most a twentieth of its middle layers' bonds break, as few are new, and as vectors they lie within 0.42 Å of the crystal's on average. A bond that moves by over 1.2 Å counts as broken.", "known_errors": ["r²SCAN+rVV10's adsorption energies of water, with no vibrations, against 10 heats measured on oxides' powders: 39% off on average (our mark is 25%), and 10 are too large in size; the changes between them are 59% off (mark 50%), and 26 of 33 go the right way. This missed our marks.", "r²SCAN+rVV10's adsorption energies of water and ammonia, with no vibrations, against 6 from thermal desorption off single faces of TiO2 and MgO: 24% off on average (our mark is 25%), and 5 are too large in size; the changes between them are 40% off (mark 50%), and 6 of 6 go the right way. This met our marks.", "r²SCAN+rVV10's surface energies with water, against 7 measured on powders: 62% off on average (our mark is 25%), and 0 are too large in size; the changes between them are 92% off (mark 50%), and 13 of 17 go the right way. This missed our marks.", "The crystals' ionisation energies in HSE06, one-shot or self-consistent, against 9 from photoemission on oxides and GaN: 7% off on average (our mark is 10%), and 3 are too large in size; the changes between them are 71% off (mark 50%), and 24 of 27 go the right way. This missed our marks.", "A search with twice the effort, from another seed, found a lower form, by over 0.02 J/m², in 3 of 34 films with an ending or moved ions that keep their phase. The largest gain was 0.09 J/m², or 8% of their mean surface energy.", "The records give the forms so found, but a film with no such start may have missed as much.", "With hydrogen on the faces, the levels depend on which of several nearly tied arrangements is lowest. In 33 of our first 94 watered films with several forms, those within 0.1 eV of each other differed by over 0.5 eV in the vacuum's step, and by up to 1.9 eV, or 30% of an ionisation energy.", "In PBEsol, Quantum ESPRESSO's energies for each area differ from VASP's by 1.1% on average, in 82 of our bare films.", "On average over the 319 of our bare ZrO2 films that had both, one-shot HSE06 differs from self-consistent HSE06 by 0.2% in the energy for each area, +0.05 eV (+0.6%) in the ionisation energy and +0.12 eV (+2.4%) in the gap."], "thickness_at_the_crystal's_density_nm": 1.57, "r²SCAN+rVV10_phase": "Of the 42 bonds that its middle has as cut, it has broken 0, and it has made 0 new. As vectors they lie 0.01 Å from the crystal's. The coordination there is 6.7. So it keeps its phase.", "energies": {"about": "The film's energy over that of its crystal and the gases, for the area of its two faces, so it's their mean. The cell takes up 4 H2O, as free molecules at 0 K.", "surface_energy_J_per_m2": {"r²SCAN+rVV10": -0.148, "r²SCAN": -0.184, "PBEsol": -0.212, "LDA": -0.507, "one-shot HSE06": -0.076, "HSE06": -0.081}, "the_compound's_usual_phase": "monoclinic (P2₁/c)", "the_film's_energy_over_that_phase's_crystal_and_the_gases_meV_per_cation": {"r²SCAN+rVV10": -41.4, "r²SCAN": -51.3, "PBEsol": -59.1, "LDA": -141.4, "one-shot HSE06": -21.2, "HSE06": -22.5}, "coverage": "7.46 × (H2O taken up) per nm²", "energy_of_the_change_from_the_bare_film_eV": {"for": "each (H2O taken up)", "r²SCAN+rVV10": -1.464, "r²SCAN": -1.314, "PBEsol": -1.29, "LDA": -1.746, "one-shot HSE06": -1.147, "HSE06": -1.152, "methods_agree_on_the_sign": "yes"}}, "r²SCAN+rVV10_stress": {"about": "The film's stress beyond its crystal's, as the mean of its two faces. It's positive where a face would shrink, and x is along the cell's first axis.", "surface_stress_N_per_m": {"xx": 0.5, "yy": -1.66, "xy": -0.74}}, "levels_eV": {"the_top's_vacuum_over_the_bottom's": {"r²SCAN+rVV10": 0.0, "r²SCAN": 0.0, "PBEsol": 0.0, "LDA": 0.0, "HSE06": 0.0}, "about_the_edges": "Against the vacuum beside each face. The film's own edges are its last filled and first empty levels, wherever in the film they lie. The crystal's edges are those of the bulk, placed by the mean potential at the middle layers' cations, so they leave out surface states and confinement.", "the_film's_own_edges": {"r²SCAN+rVV10": {"top": {"ionisation_energy": 6.13, "electron_affinity": 1.87}, "bottom": {"ionisation_energy": 6.14, "electron_affinity": 1.87}, "gap": 4.27}, "one-shot HSE06": {"top": {"ionisation_energy": 6.87, "electron_affinity": 1.43}, "bottom": {"ionisation_energy": 6.88, "electron_affinity": 1.43}, "gap": 5.45}, "HSE06": {"top": {"ionisation_energy": 6.87, "electron_affinity": 1.52}, "bottom": {"ionisation_energy": 6.87, "electron_affinity": 1.52}, "gap": 5.35}}, "the_crystal's_edges": {"r²SCAN+rVV10": {"top": {"ionisation_energy": 6.07, "electron_affinity": 1.92}, "bottom": {"ionisation_energy": 6.07, "electron_affinity": 1.93}, "gap": 4.14}, "one-shot HSE06": {"top": {"ionisation_energy": 6.8, "electron_affinity": 1.49}, "bottom": {"ionisation_energy": 6.8, "electron_affinity": 1.49}, "gap": 5.31}, "HSE06": {"top": {"ionisation_energy": 6.8, "electron_affinity": 1.58}, "bottom": {"ionisation_energy": 6.8, "electron_affinity": 1.58}, "gap": 5.22}}, "change_in_the_crystal's_ionisation_energy_from_the_bare_film_as_the_faces'_mean": {"r²SCAN+rVV10": -2.01, "one-shot HSE06": -2.01, "HSE06": -2.03, "methods_agree_on_the_sign": "yes"}}, "r²SCAN+rVV10_structure": {"about": "Coordinations are Hoppe's effective ones, with their weighted bond lengths. An anion's charge is Bader's, with its hydrogens'. A face's anions are those down to 1.2 Å under its outer layer of cations.", "space_group_within_0.05_A": "Pc", "its_cut_leaves_two_like_faces": true, "the_crystal": {"coordination": 6.7, "bond_A": 2.143, "bader_charge_e": 2.67, "anions": ["4 O on 3 cations at 2.10 Å, -1.31 e", "4 O on 4 cations at 2.21 Å, -1.36 e"]}, "layers_of_cations_from_the_top": {"coordination": [6.9, 6.7, 6.7, 6.7, 6.7, 6.9], "bond_A": [2.145, 2.146, 2.144, 2.144, 2.146, 2.145], "bader_charge_e": [2.7, 2.67, 2.67, 2.67, 2.67, 2.7]}, "spacings_between_them_A": [2.624, 2.62, 2.618, 2.62, 2.624], "their_changes_from_the_crystal's_percent": [0.3, 0.1, 0.0, 0.1, 0.3], "each_face's_anions_and_any_foreign_ones_inside": {"top": ["1 O on 3 cations at 2.12 Å, -1.31 e", "1 OH on 1 cation at 2.12 Å, -0.70 e", "3 OH on 2 cations at 2.15 Å, -0.68 e"], "bottom": ["1 O on 3 cations at 2.12 Å, -1.31 e", "1 OH on 1 cation at 2.12 Å, -0.70 e", "3 OH on 2 cations at 2.15 Å, -0.68 e"]}, "cell_A": [[5.13, 0.0, 0.0], [0.84, 5.224, 0.0], [0.0, 0.0, 32.4]], "fractional_positions": {"H": "0.1528 0.6247 0.7840; 0.7146 0.8939 0.7549; 0.7452 0.5473 0.7522; 0.1216 0.2969 0.7437; 0.1216 0.7968 0.2563; 0.7453 0.0472 0.2477; 0.7145 0.3938 0.2451; 0.1530 0.1240 0.2160", "O": "0.0618 0.6498 0.7580; 0.5589 0.9923 0.7423; 0.5936 0.5031 0.7371; 0.0703 0.1612 0.7268; 0.9325 0.8354 0.6774; 0.4393 0.5174 0.6631; 0.4456 0.0157 0.6601; 0.9224 0.3354 0.6455; 0.0728 0.6651 0.5956; 0.5530 0.9808 0.5823; 0.5514 0.4814 0.5795; 0.0752 0.1648 0.5654; 0.9262 0.8360 0.5151; 0.4485 0.5195 0.5014; 0.4485 0.0195 0.4986; 0.9262 0.3360 0.4849; 0.0752 0.6648 0.4346; 0.5514 0.9813 0.4205; 0.5530 0.4808 0.4176; 0.0728 0.1651 0.4044; 0.9224 0.8353 0.3544; 0.4456 0.5156 0.3399; 0.4394 0.0173 0.3369; 0.9325 0.3353 0.3226; 0.0703 0.6610 0.2731; 0.5936 0.0030 0.2628; 0.5589 0.4922 0.2577; 0.0619 0.1494 0.2420", "Zr": "0.2875 0.7907 0.7109; 0.7123 0.2112 0.6936; 0.7264 0.7095 0.6284; 0.2754 0.2909 0.6141; 0.2777 0.7907 0.5471; 0.7236 0.2099 0.5337; 0.7236 0.7098 0.4663; 0.2777 0.2907 0.4529; 0.2754 0.7909 0.3858; 0.7264 0.2094 0.3716; 0.7123 0.7110 0.3064; 0.2874 0.2906 0.2891"}}, "run_times": ["a crystal's r²SCAN+rVV10 relaxation in VASP, with steps from PET-MAD (12 atoms): 274 s on 16 vCPUs (AMD EPYC).", "a search of the faces with the learned potential PET-MAD, 5 runs (36 to 48 atoms): 97 to 263 s each on 16 vCPUs (AMD EPYC, Intel Xeon).", "a film's r²SCAN+rVV10 relaxation in VASP, with steps from PET-MAD, 5 runs (36 to 48 atoms): 436 to 736 s each on 16 vCPUs (AMD EPYC, Intel Xeon).", "relaxations with the learned potential PET-MAD, 4 runs (36 to 48 atoms): 33 to 80 s each on 8 vCPUs (AMD EPYC).", "a film's single points in VASP, in r²SCAN+rVV10, r²SCAN, PBEsol and the LDA, with Bader's charges by critic2, 2 runs (36 to 48 atoms): 552 to 755 s each on 16 vCPUs (AMD EPYC, Intel Xeon).", "a film's one-shot HSE06 single point in VASP, after one in r²SCAN+rVV10, 2 runs (36 to 48 atoms): 327 to 421 s each on 16 vCPUs (AMD EPYC, Intel Xeon).", "a film's HSE06 single point in VASP, after one in r²SCAN+rVV10, 2 runs (36 to 48 atoms): 2,090 to 3,124 s each on 32 vCPUs (AMD EPYC).", "a crystal's single points in VASP, in r²SCAN+rVV10, r²SCAN, PBEsol and the LDA, with Bader's charges by critic2 (12 atoms): 173 s on 8 vCPUs (AMD EPYC).", "a crystal's one-shot HSE06 single point in VASP, after one in r²SCAN+rVV10, 2 runs (12 atoms): 112 to 197 s each on 8 vCPUs (AMD EPYC).", "a crystal's HSE06 single point in VASP, after one in r²SCAN+rVV10 (12 atoms): 1,066 s on 16 vCPUs (AMD EPYC).", "a crystal's single points in VASP, in r²SCAN+rVV10, r²SCAN, PBEsol and the LDA, with Bader's charges by critic2 (12 atoms): 179 s on 16 vCPUs (AMD EPYC).", "a crystal's HSE06 single point in VASP, after one in r²SCAN+rVV10 (12 atoms): 1,148 s on 32 vCPUs (AMD EPYC).", "a molecule's r²SCAN+rVV10 relaxation in VASP, and its single points in the other functionals (3 atoms): 457 s on 16 vCPUs (AMD EPYC)."]}